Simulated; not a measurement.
{"formula": "HfTiMnCo", "space_group": "F-43m", "property": "relaxed structure and formation energy", "method": {"name": "r²SCAN", "program": "dft", "known_error": "On magnetic metals in our tests, it missed measured formation enthalpies by 0.08 eV per atom and volumes by 2% on average. Its competing phases and elements may have used any of our builds. Put on one zero, their energies agreed within 0.13 meV per atom in nine of ten, but about one magnetic run in fifty ended in another state."}, "notes": ["A learned potential took the relaxation's first steps, and DFT finished it. No distortion of lower symmetry was looked for, except any that an order of spins or orbitals brings, so the crystal may be unstable against one.", "The values with spin–orbit coupling rest on a further run, with no atom moved and the spins started along c. All the others leave it out.", "The hull is built from a list of measured and predicted phases of these elements, in the same method. Most of those were relaxed by a learned potential and then loosely by DFT, which in a few left the potential's cell as it was.", "In our tests the cohesive energies of 22 transition metals missed by 0.4 eV per atom on average, and a compound carries its elements' errors in proportion.", "The states at the Fermi level are averaged over about 0.1 eV.", "Our list of phases has no other structure of this formula, so none was compared.", "r²SCAN puts the magnetic metals Cr, Fe and Co too low in energy beside many of their compounds, so one that has been made can seem unstable, most of all where that element is among its competing phases. In our tests, the formation energies of CoSb, Co₂P, Zr₂Co, HfCo₂, FeGe, FeSi and Cr₃Si lay about 0.1 to 0.2 eV per atom above measured ones, but those of Pt's alloys with Cr or Fe (CrPt₃, FePt, FePt₃ and Fe₃Pt) lay about as far below.", "r²SCAN can give a metal moments that are too large, or that the real one lacks, and can choose the wrong order."], "structure": {"cell": {"a": 6.112}, "sites": [["Hf", "4a", 0, 0, 0], ["Ti", "4b", 0.5, 0.5, 0.5], ["Mn", "4c", 0.25, 0.25, 0.25], ["Co", "4d", 0.75, 0.75, 0.75]], "relaxed_in": "r²SCAN", "before_relaxation": {"source": "a calculated one from the Alexandria database", "space_group": "F-43m", "cell": {"a": 6.122}, "sites": [["Hf", "4a", 0, 0, 0], ["Ti", "4b", 0.5, 0.5, 0.5], ["Mn", "4c", 0.25, 0.25, 0.25], ["Co", "4d", 0.75, 0.75, 0.75]]}}, "values": {"formation_energy_eV_per_atom": -0.199, "energy_above_hull_meV_per_atom": 85, "cohesive_energy_eV_per_atom": 4.95, "band_gap_eV": 0.0, "states_at_fermi_level_per_eV_per_atom": 0.33, "unenhanced_sommerfeld_coefficient_mJ_per_K2_per_mol_of_atoms": 0.78, "density_g_per_cm3": 9.9, "volume_Å3_per_atom": 14.27, "magnetic_order": "antiferromagnetic", "kind_of_order_is_decided_in_this_method": true, "net_moment_μB_per_formula_unit": 0.0, "formation_energy_with_spin_orbit_eV_per_atom": -0.207, "band_gap_with_spin_orbit_eV": 0.0, "states_at_fermi_level_with_spin_orbit_per_eV_per_atom": 0.33, "dimensions_of_bonding": 3, "is_polar": false, "nearest_neighbours_Å": {"Hf–Co": 2.65, "Hf–Mn": 2.65, "Ti–Mn": 2.65}, "neighbours": {"Hf": "4 Mn at 2.65 Å, 4 Co at 2.65 Å and 6 Ti at 3.06 Å", "Ti": "4 Mn at 2.65 Å, 4 Co at 2.65 Å and 6 Hf at 3.06 Å", "Mn": "4 Hf at 2.65 Å, 4 Ti at 2.65 Å and 6 Co at 3.06 Å", "Co": "4 Hf at 2.65 Å, 4 Ti at 2.65 Å and 6 Mn at 3.06 Å"}, "lowest_mixture_of_other_formulas": [{"formula": "Ti2MnCo", "space_group": "P4/mmm", "share_of_atoms": 0.5, "formation_energy_eV_per_atom": -0.291, "structure_is_from": "OQMD"}, {"formula": "HfCo", "space_group": "Pm-3m", "share_of_atoms": 0.25, "formation_energy_eV_per_atom": -0.412, "structure_is_from": "the Materials Project"}, {"formula": "HfMn2", "space_group": "P6_3/mmc", "share_of_atoms": 0.188, "formation_energy_eV_per_atom": -0.192, "structure_is_from": "the Materials Project"}, {"formula": "Hf", "share_of_atoms": 0.062}], "energy_above_that_mixture_meV_per_atom": 85}, "notes_on_the_results": {"notes": ["The formation energy is relative to hcp Hf, ω-Ti (lower in r²SCAN than its usual form), antiferromagnetic δ-Mn (lower in r²SCAN than its usual form) and ferromagnetic fcc Co (lower in r²SCAN than its usual form)."]}, "run_times": {"relaxation_and_ground_state": ["The learned potential PET-OMat, first guess at the structure, which DFT may not use (4 atoms): 8 s on 4 vCPUs (Intel Xeon).", "r²SCAN single point, 10 runs: from 6 s (4 atoms, 8×8×8 k-mesh, light settings) to 82 s (8 atoms, 768 k-points, spin-polarised) on 4 vCPUs (Intel Xeon), summing to 4.9 min.", "r²SCAN relaxation (4 atoms, 9×9×9 k-mesh, spin-polarised, 5 steps): 20 s on 4 vCPUs (Intel Xeon).", "r²SCAN relaxation, 3 runs (spin-polarised): from 11 s (4 atoms, 16×16×16 k-mesh, 4 steps) to 59 s (8 atoms, 768 k-points, 4 steps) on 16 vCPUs, summing to 84 s.", "r²SCAN single point, 4 runs (spin-polarised, light settings): from 25 s (4 atoms, 8×8×8 k-mesh) to 6.9 min (8 atoms, 256 k-points) on 4 vCPUs (Intel Xeon), summing to 13 min.", "r²SCAN single point with band energies (8 atoms, 768 k-points, bands at 193 k-points, spin-polarised): 17 s on 16 vCPUs (AMD EPYC).", "r²SCAN single point with density of states (8 atoms, 245 k-points, 1,960-point k-mesh for the density of states, spin-polarised): 22 s on 16 vCPUs (Intel Xeon).", "r²SCAN+SOC single point with density of states (8 atoms, 245 k-points, 1,960-point k-mesh for the density of states): 25 s on 16 vCPUs (AMD EPYC).", "Together these used 1.9 vCPU-hours."]}}